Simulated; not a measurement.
{"formula": "MgSe", "space_group": "P6_3/mmc", "property": "relaxed structure and formation energy", "method": {"name": "r²SCAN", "program": "dft", "known_error": "On compounds other than oxides and halides in our tests, it missed measured formation enthalpies by 0.06 eV per atom and volumes by 1.6% on average. Its competing phases and elements may have used any of our builds. Put on one zero, their energies agreed within 0.13 meV per atom in nine of ten, but about one magnetic run in fifty ended in another state."}, "notes": ["A learned potential took the relaxation's first steps, and DFT finished it. No distortion of lower symmetry was looked for, except any that an order of spins or orbitals brings, so the crystal may be unstable against one.", "The hull is built from a list of measured and predicted phases of these elements, in the same method. Most of those were relaxed by a learned potential and then loosely by DFT, which in a few left the potential's cell as it was.", "The formation energy is relative to hcp Mg and trigonal Se.", "The gap in r²SCAN is typically 20 to 30% too narrow, by our tests."], "caution": "Some of these results are doubtful; see the notes after them.", "structure": {"cell": {"a": 3.846, "c": 6.416}, "sites": [["Mg", "2a", 0, 0, 0], ["Se", "2c", "1/3", "2/3", 0.25]], "relaxed_in": "r²SCAN", "before_relaxation": {"source": "a calculated one from the Alexandria database", "space_group": "P6_3/mmc", "cell": {"a": 3.875, "c": 6.46}, "sites": [["Mg", "2a", 0, 0, 0], ["Se", "2c", "1/3", "2/3", 0.25]]}}, "values": {"formation_energy_eV_per_atom": -1.449, "energy_above_hull_meV_per_atom": 24, "cohesive_energy_eV_per_atom": 3.57, "band_gap_eV": 3.13, "gap_is_direct": false, "least_direct_gap_eV": 3.25, "density_g_per_cm3": 4.17, "volume_Å3_per_atom": 20.55, "magnetic_order": "none", "dimensions_of_bonding": 3, "is_polar": false, "nearest_neighbours_Å": {"Mg–Se": 2.74}, "neighbours": {"Mg": "6 Se at 2.74 Å [MgSe₆ octahedron]", "Se": "6 Mg at 2.74 Å"}, "shortest_distances_of_other_pairs_Å": {"Mg–Mg": 3.21}, "lowest_mixture_of_other_formulas": [{"formula": "MgSe2", "space_group": "Pa-3", "share_of_atoms": 0.75, "formation_energy_eV_per_atom": -0.993, "structure_is_from": "the Materials Project"}, {"formula": "Mg", "share_of_atoms": 0.25}], "energy_above_that_mixture_meV_per_atom": -704}, "measured": ["Measured on MgSe (zinc blende, F-43m): band gap 4.05 eV (300 K).", "Measured on MgSe (zincblende, F-43m): band gap 4.0 eV.", "Measured on MgSe (phase not stated): cohesive energy 662 kJ/mol (heats of formation).", "Measured on MgSe (rock salt, Fm-3m): density 4.21 g/cm³.", "Measured on MgSe (phase not stated): density 4.21 g/cm³.", "Measured on MgSe (phase not stated): formation enthalpy -1.41 eV/atom (298 K).", "Measured on MgSe (phase not stated): formation enthalpy -65.2 kcal/mol (298 K).", "Measured on MgSe (phase not stated): formation enthalpy -272.9 kJ/mol, or -1.414 eV/atom."], "notes_on_the_results": {"notes": ["Through its 6 Se, Mg shares faces with 2 Mg, edges with 6 Mg, and corners with 12 Mg (Mg–Se–Mg 132°).", "The crystal lies 24 meV per atom above another structure of this formula, one from the Materials Project in space group P6_3mc. That structure has a formation energy of −1.473 eV per atom and 26.4 Å³ per atom, and is listed with 4 atoms in its primitive cell. On its own mesh of k-points, that structure's gap is 3.3 eV in r²SCAN. The Materials Project or the COD lists a sample in that space group.", "Another structure of this formula, a measured one (COD 9008673) in space group Fm-3m, lies 12 meV per atom below the crystal.", "No moments survive from a start with parallel spins.", "The band gap is indirect, from Γ to K. The least direct gap lies at Γ."]}, "run_times": {"relaxation_and_ground_state": ["The learned potential PET-MAD, first guess at the structure, which DFT may not use (4 atoms): 19 s on 4 vCPUs (AMD EPYC).", "r²SCAN single point, 2 runs (4 atoms): 5 s (144 k-points, spin-polarised) and 5 s (600 k-points) on 4 vCPUs (AMD EPYC).", "r²SCAN relaxation (4 atoms, 144 k-points, 3 steps): 5 s on 4 vCPUs (AMD EPYC).", "r²SCAN single point with band energies, 3 runs (4 atoms, 144 k-points): from 4 s (bands at 12 k-points) to 6 s (bands at 14 k-points) on 4 vCPUs (AMD EPYC), summing to 16 s.", "Together these used 3.3 vCPU-minutes."]}}